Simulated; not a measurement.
{"formula": "Ca3Te2Se", "space_group": "Immm", "property": "phonon spectrum", "method": {"name": "harmonic phonons by finite displacements in r²SCAN+rVV10", "program": "The DFT code for the forces and phonopy 4.13 for the interpolation, with our own scripts for the force constants and sums", "known_error": "In our tests of r²SCAN on insulators without moments, the highest optical frequency at Γ, without any longitudinal shift, was typically 1.3% from the measured one (91 crystals) and the entropy at 298 K 1.2% (62), with nine in ten within about 6 and 4%, but one soft polar mode was 30% too low."}, "notes": ["The force constants are from frozen waves at 5 distinct wavevectors, on a superlattice that is at least 8 Å across.", "The LO–TO splitting is from Born charges and ε∞ found by perturbation theory with r²SCAN.", "The optical frequencies at Γ are without the shift of the longitudinal modes.", "On a superlattice under 10 Å across the displacements may be off by 5% or more, since it has few of the long waves on which they rest.", "The sums over the modes are given whether or not the crystal survives to each temperature, and leave out anharmonicity and thermal expansion.", "An instability between the calculated wavevectors could be missed, as could a weak one to a uniform strain.", "The Debye temperature is that of a Debye spectrum with the same mean frequency, and can lie far from the usual one, which rests on the sound waves.", "The dispersion's lines are in the reciprocal axes of the conventional cell, and run from Γ up to the wave that doubles the primitive cell. A point with * is interpolated, which is least sure for the lowest branches, and can make a real mode imaginary. At ζ = 0 the longitudinal modes have their shift for that direction. On a superlattice under 10 Å across, a low mode with * can be off by half or more, as one was in our test of HfVGe.", "Wavevectors q are in the reciprocal axes of the conventional cell.", "The values leave out spin–orbit coupling.", "The remaining notes are on the crystal's structure and ground state.", "The gap in r²SCAN+rVV10 is typically 20 to 30% too narrow, by our tests.", "With spin–orbit coupling a gap in r²SCAN+rVV10 is usually too narrow, so it needn't be nearer the real one than the gap without."], "values": {"has_imaginary_modes": false, "highest_frequency_cm-1": 243, "optical_frequencies_at_gamma_cm-1": [78, 86, 98, 100, 111, 122, 123, 144, 160, 168, 179, 193, 193, 195, 200], "highest_longitudinal_frequency_at_gamma_cm-1": 243, "frequencies_at_zone_boundary_cm-1": {"q = (0, 0, 1)": [52, 55, 63, 64, 74, 81, 96, 100, 103, 122, 144, 163, 175, 180, 192, 196, 218, 235], "q = (0, 1/2, 1/2)": [58, 66, 67, 76, 98, 101, 109, 111, 125, 130, 142, 164, 167, 168, 180, 212, 218, 239], "q = (1/2, 0, 1/2)": [62, 65, 67, 85, 86, 90, 105, 111, 121, 129, 149, 167, 173, 185, 191, 191, 193, 209], "q = (1/2, 1/2, 0)": [80, 84, 92, 92, 103, 110, 112, 113, 119, 136, 145, 167, 170, 172, 184, 194, 198, 239]}, "dispersion_cm-1": {"(ζ, 0, 0)": {"ζ = 0": [0, 0, 0, 78, 86, 98, 101, 111, 122, 123, 144, 166, 168, 193, 193, 195, 200, 239], "ζ = 1/4*": [45, 60, 73, 78, 84, 91, 95, 111, 112, 122, 154, 164, 172, 186, 192, 193, 193, 232], "ζ = 1/2*": [63, 65, 72, 77, 86, 95, 104, 114, 121, 131, 144, 172, 172, 183, 186, 191, 194, 214], "ζ = 3/4*": [55, 58, 58, 62, 85, 96, 100, 121, 122, 124, 162, 163, 176, 188, 191, 195, 196, 203], "ζ = 1": [52, 55, 63, 64, 74, 81, 96, 100, 103, 122, 144, 163, 175, 180, 192, 196, 218, 235]}, "(0, ζ, 0)": {"ζ = 0": [0, 0, 0, 78, 86, 98, 100, 111, 123, 144, 144, 160, 168, 179, 193, 195, 200, 242], "ζ = 1/4*": [31, 31, 63, 85, 97, 98, 101, 108, 120, 139, 145, 160, 169, 180, 180, 206, 218, 233], "ζ = 1/2*": [52, 52, 82, 89, 91, 99, 107, 114, 122, 128, 146, 160, 164, 177, 181, 201, 227, 236], "ζ = 3/4*": [61, 62, 71, 74, 77, 84, 103, 111, 117, 119, 145, 162, 173, 179, 181, 188, 227, 241], "ζ = 1": [52, 55, 63, 64, 74, 81, 96, 100, 103, 122, 144, 163, 175, 180, 192, 196, 218, 235]}, "(0, 0, ζ)": {"ζ = 0": [0, 0, 0, 78, 86, 98, 100, 111, 122, 124, 144, 160, 179, 193, 193, 193, 195, 243], "ζ = 1/4*": [13, 19, 27, 77, 81, 98, 101, 102, 122, 127, 143, 161, 178, 186, 193, 195, 201, 242], "ζ = 1/2*": [27, 39, 53, 72, 73, 86, 99, 101, 122, 125, 142, 163, 178, 180, 193, 195, 209, 239], "ζ = 3/4*": [41, 57, 64, 68, 69, 79, 92, 100, 116, 122, 144, 163, 176, 180, 192, 196, 215, 237], "ζ = 1": [52, 55, 63, 64, 74, 81, 96, 100, 103, 122, 144, 163, 175, 180, 192, 196, 218, 235]}}, "density_of_states": {"bin_width_cm-1": 20, "percent_of_modes": [0, 1, 3, 12, 16, 14, 8, 6, 15, 13, 5, 5, 0]}, "mean_frequency_cm-1": 134, "mean_frequency_by_element_cm-1": {"Ca": 164, "Te": 98, "Se": 116}, "debye_temperature_of_the_mean_frequency_K": 257, "widest_gap_cm-1": 0, "zero_point_energy_meV_per_atom": 24.9, "vibrational_free_energy_meV_per_atom": {"50 K": 24, "100 K": 19, "200 K": -4, "298 K": -38, "600 K": -188, "1000 K": -447}, "vibrational_entropy_J_per_K_mol_atoms": {"50 K": 4.7, "100 K": 14.5, "200 K": 29.0, "298 K": 38.4, "600 K": 55.5, "1000 K": 68.1}, "isochoric_heat_capacity_J_per_K_mol_atoms": {"50 K": 9.6, "100 K": 18.2, "200 K": 22.9, "298 K": 24.0, "600 K": 24.7, "1000 K": 24.9}, "isochoric_specific_heat_at_298_K_J_per_g_K": 0.317, "mean_on_site_force_constant_N_per_m": {"Ca": 69, "Te": 83, "Se": 68}, "rms_displacement_along_one_axis_at_298_K_Å": {"Ca": 0.106, "Te": 0.095, "Se": 0.099}, "rms_displacement_along_one_axis_at_0_K_Å": {"Ca": 0.054, "Te": 0.039, "Se": 0.045}, "rms_displacement_by_axis_at_298_K_Å": {"Ca": {"a": 0.104, "b": 0.109, "c": 0.104}, "Te": {"a": 0.097, "b": 0.094, "c": 0.095}, "Se": {"a": 0.094, "b": 0.105, "c": 0.096}}}, "structure": {"cell": {"a": 4.372, "b": 6.224, "c": 13.181}, "sites": [["Ca", "2a", 0, 0, 0], ["Ca", "4i", 0, 0, 0.345], ["Te", "4j", 0.5, 0, 0.1692], ["Se", "2d", 0.5, 0, 0.5]], "relaxed_in": "r²SCAN+rVV10", "starting_structure": "a calculated one from the Alexandria database"}, "ground_state": {"method": "r²SCAN+rVV10", "program": "dft", "energy_above_hull_meV_per_atom": 23, "magnetic_order": "none"}, "notes_on_the_results": {"notes": ["The zone's boundary is listed only where a wave doubles the cell. The softest mode there has 80% of its kinetic energy on Te and 20% on Ca, and moves the atoms mostly along b. Te moves furthest.", "The spectrum has no gap wider than 6 cm⁻¹."]}, "run_times": {"this_property": ["r²SCAN+rVV10 single point, 9 runs (6 atoms, 128 k-points): 12 to 23 s each on 4 vCPUs (AMD EPYC), summing to 3.0 min.", "r²SCAN+rVV10 single point, 23 runs (12 atoms, 64 k-points): 11 to 17 s each on 16 vCPUs, summing to 4.8 min.", "r²SCAN DFPT permittivity and Born charges with their ground state (6 atoms, 72 k-points, further k-points of its own for the field's response): 56 s on 4 vCPUs (AMD EPYC).", "phonopy, phonon spectrum and thermal properties from given force constants (6 atoms): 3 s on 4 vCPUs (AMD EPYC).", "phonopy, phonon density of states from given force constants (6 atoms): 2 s on 4 vCPUs (AMD EPYC).", "phonopy, phonon dispersion from given force constants (6 atoms): 2 s on 4 vCPUs (AMD EPYC).", "Together these used 93 vCPU-minutes."]}}